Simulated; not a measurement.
{"formula": "Li4Dy3HoTe8", "space_group": "R-3m", "property": "refractive index and optical absorption", "method": {"name": "r²SCAN+rVV10 by independent particles, moved to HSE06's gap, without excitons, local fields, phonons or spin–orbit coupling", "program": "our DFT code", "known_error": "We have no test with 4f electrons held in the core, and in our tests on 54 other crystals with direct gaps over 1.2 eV, it missed the refractive index measured below the gap by 3% on average."}, "notes": ["If p, d or f levels of Te form a band edge, spin–orbit coupling mixes them, which can brighten a weak or forbidden transition, though not one that parity forbids. The 4f electrons of Dy and Ho are held in the core, so every transition from or to them is missing, and the real crystal can absorb light below these onsets.", "Spin–orbit coupling, which is left out, narrows the band gap by an estimated 0.30 eV, and may move the onsets by as much. A solar cell's efficiency could be far from this one.", "The onsets share the error of HSE06's gap. In our tests on six semiconductors with 4f electrons in the core, HSE06's gap was narrower than the measured one, mostly an edge of absorption, by 0.35 eV on average and by up to 0.6.", "The remaining notes are on the crystal's structure and ground state.", "Dy and Ho are calculated as trivalent, with their 4f electrons held in the core, so those moments and levels are left out. Their PAW files are pslibrary's, regenerated with an added f projector that was set by agreement with VASP.", "The gap in r²SCAN+rVV10 is typically 20 to 30% too narrow, by our tests.", "With spin–orbit coupling a gap in r²SCAN+rVV10 is usually too narrow, so it needn't be nearer the real one than the gap without.", "The ground state's values with spin–orbit coupling are our DFT code's without it, plus the changes that VASP finds in r²SCAN, since our DFT code can't add it with our PAW files that hold 4f electrons in the core."], "caution": "The crystal's structure or ground state is in some doubt; see the notes after the results.", "structure": {"cell": {"a": 8.62, "c": 21.04}, "sites": [["Li", "3a", 0, 0, 0], ["Li", "9e", 0.5, 0, 0], ["Dy", "9d", 0.5, 0, 0.5], ["Ho", "3b", 0, 0, 0.5], ["Te", "6c", 0, 0, 0.2516], ["Te", "18h", 0.1662, 0.8338, 0.5847]], "relaxed_in": "r²SCAN+rVV10", "starting_structure": "a calculated one from the Alexandria database"}, "values": {"refractive_index_at_long_wavelengths": 2.77, "electronic_permittivity": 7.7, "refractive_index_at_589_nm": 3.17, "refractive_index_at_589_nm_by_polarisation": {"across c": 3.25, "along c": 2.98}, "birefringence_at_long_wavelengths": 0.136, "birefringence_at_589_nm": 0.27, "abbe_number": null, "onset_of_direct_absorption_at_1_per_μm_eV": 2.79, "onset_above_band_gap_eV": 1.26, "onset_of_direct_absorption_at_10_per_μm_eV": 2.87, "direct_absorption_at_589_nm_per_μm": 0, "efficiency_of_an_ideal_solar_cell_0.5_μm_thick_by_direct_absorption_percent": 3.6}, "ground_state": {"method": "r²SCAN+rVV10", "program": "our DFT code", "energy_above_hull_meV_per_atom": 0, "magnetic_order_without_4f_moments": "none"}, "notes_on_the_results": {"notes": ["Every transition is moved up by 0.32 eV, which makes the least direct gap 1.54 eV, as in HSE06. That is also its band gap. The calculated cell is nearly 4 copies of a smaller one, whose bands it folds together, so the least direct gap here may be an indirect gap of that smaller cell.", "The transition across r²SCAN+rVV10's least direct gap, at Γ in this cell's folded zone, is forbidden or nearly so: its Kane energy 2|p|²/m is under 0.01 eV. The first transition at that point whose mean Kane energy is 1 eV or more lies 1.27 eV higher.", "Direct absorption that is under 1 per μm, but can still matter in a thick piece, begins at the least direct gap of 1.54 eV.", "The polarisations' onsets lie close together: their spread, from where one reaches 1 per μm to where all do, is 0.03 eV.", "Up to 9 eV, the mean ε₂, smoothed by 0.1 eV, has peaks of 18 at 3.1 eV and 13 at 5.7 eV.", "The mean index rises by 0.5185 from 656 to 486 nm, for an Abbe number of 4.2, which doesn't count, since the crystal absorbs at or near those wavelengths.", "Sunlight (AM1.5G) offers 27.6 mA/cm² above the band gap of 1.54 eV, of which a film 500 nm thick on a mirror, with no reflection at its front, absorbs 3.3. With only the radiative loss of a perfect absorber with that gap, a film's efficiency would be 3.6%.", "The remaining notes are on the crystal's structure and ground state.", "The ground state's band edges weren't searched for again with spin–orbit coupling, so its gap with that may be too wide."]}, "run_times": {"this_property": ["Our DFT code, HSE06 single point (16 atoms, 50 k-points): 2.2 min on 16 vCPUs (Intel Xeon).", "Our DFT code, r²SCAN+rVV10 single point with independent-particle optics (16 atoms, 50 k-points, 193 bands, k·p interpolation between the k-points): 2.2 min on 4 vCPUs (Intel Xeon).", "Our DFT code, r²SCAN+rVV10 single point with independent-particle optics (16 atoms, 50 k-points, 1 k-point for the optics, 45 empty bands): 52 s on 4 vCPUs (Intel Xeon).", "Together these used 48 vCPU-minutes."]}}